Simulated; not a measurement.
{"formula": "YNiIr2Si2", "space_group": "Imma", "property": "Bader charges", "method": {"name": "r²SCAN, with Bader's analysis of the density", "program": "our DFT code", "known_error": "In our tests on over 100 crystals, our DFT code's and VASP's mean charges of an element differed by 0.01 e in the median, and by about 0.3 e at most, in perchlorates, where our DFT code's match a calculation with all the electrons."}, "notes": ["A Bader charge is not an oxidation state: in a salt it's usually smaller, and in an alloy it also counts how the atoms share the space.", "Our own script averages the atoms' charges, and gives any maximum of the density on a bond between two like atoms of a non-metal or metalloid to those atoms.", "Electrons between the atoms, as in an electride, count as an atom's unless the density has a maximum there.", "The values leave out spin–orbit coupling."], "structure": {"cell": {"a": 7.171, "b": 9.066, "c": 5.584}, "sites": [["Y", "4e", 0, 0.25, 0.7213], ["Ni", "4c", 0.25, 0.25, 0.25], ["Ir", "8f", 0.2805, 0, 0], ["Si", "8h", 0, 0.0881, 0.2001]], "relaxed_in": "r²SCAN", "starting_structure": "a calculated one, made by putting other elements into a structure from the Materials Project or the Crystallography Open Database and relaxing it with the learned potential PET-OMat"}, "values": {"mean_charges_e": {"Y": 1.82, "Ni": -0.35, "Ir": -1.53, "Si": 0.79}, "mean_basin_volumes_Å3": {"Y": 14.3, "Ni": 12.7, "Ir": 21.3, "Si": 10.7}}, "ground_state": {"method": "r²SCAN", "program": "our DFT code", "energy_above_hull_meV_per_atom": 24, "magnetic_order": "none"}, "run_times": {"this_property": ["Our DFT code, r²SCAN single point with Bader charges (12 atoms, 576 k-points): 23 s on 16 vCPUs (AMD EPYC)."]}}